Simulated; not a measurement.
{"formula": "BaClF", "space_group": "P4/nmm", "property": "the elastic constants, and the bulk, shear and Young's moduli", "method": {"name": "small strains, starting from the crystal as relaxed in optB86b-vdW", "program": "VASP 6.6.1", "run_in": "optB86b-vdW", "as_run": ["VASP strained the relaxed crystal, in optB86b-vdW."], "in_general": "The cell is strained slightly along each independent direction, its atoms are relaxed, and the elastic constants are read from the stresses, in the ground state's own method and magnetic order. The moduli are Hill's means for a dense polycrystal at 0 K. They say how a perfect crystal gives at first, and nothing of when it yields or breaks. Our DFT code, VASP or ABINIT gives the forces and stresses, and our own scripts fit the constants to them. Outside our DFT code they also relax the atoms, and they correct VASP's stress for its cutoff."}, "notes": ["VASP strained the relaxed crystal, in optB86b-vdW."], "values": {"bulk_modulus_in_GPa": 48, "shear_modulus_in_GPa": 21, "Young's_modulus_in_GPa": 55}, "structure": {"origin_choice": 2, "cell": {"a": 4.369, "c": 7.218}, "sites": [["Ba", "2c", 0.25, 0.25, 0.2058], ["Cl", "2c", 0.25, 0.25, 0.648], ["F", "2a", 0.75, 0.25, 0]], "relaxed_in": "optB86b-vdW", "starting_structure": "a measured one from the Crystallography Open Database"}, "notes_on_the_results": {"notes": ["Elastic constants in GPa (atoms relaxed under strains of about 1%, x along a and y in the plane of a and b): C₁₁ = 77.0, C₁₂ = 27.7, C₁₃ = 37.8, C₃₃ = 67.7, C₄₄ = 20.9, C₆₆ = 25.9.", "A polycrystal, by Hill's mean: bulk modulus 47.6 GPa, shear modulus 21.0 GPa, Young's modulus 55.0 GPa, Poisson's ratio 0.31."]}, "run_times": {"this_calculation": ["The learned potential PET-OMat, finite-difference Hessian to precondition DFT's relaxation, 4 runs (6 atoms): 12 s each on 4 vCPUs (AMD EPYC), summing to 48 s.", "VASP, optB86b-vdW relaxation in a fixed cell for the elastic constants, 4 runs (6 atoms, 128 k-points): from 59 s (2 steps) to 92 s (3 steps) on 16 vCPUs, summing to 4.8 min.", "Together these used 81 vCPU-minutes."]}}